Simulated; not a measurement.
{"film": "amorphous In–Ga–Zn oxide (In:Ga:Zn = 3:1:1)", "defect": "one N in place of an O", "series": "N atoms in place of O in amorphous In–Ga–Zn oxide (In:Ga:Zn = 3:1:1), from site to site", "method": "Plane-wave PAW DFT in our DFT code, at the one k-point (¼, ¼, ¼) and at the film's own fixed lattice. r²SCAN found the structures, with the middle of a smooth cutoff at 330 eV in the searches and then at 540 eV. HSE06, DD-PBE0 and HISS are single points at those structures, at 510 eV. DD-PBE0 has 1/ε∞ = 0.26 of exact exchange, by the film's calculated ε∞, and HISS is a double range-separated hybrid. An even number of electrons was relaxed without spin, and then tested for a lower magnetic state in r²SCAN, but not in the hybrids. \"HSE06, relaxed\" is no single point, but has each structure converged again in HSE06. At each charge DFT relaxed starting structures about the site. Where a first round of those gave a form of the wanted sort, with an even number of electrons, a learned potential proposed more. The lowest form of that sort was taken, which needn't be the lowest in the cell. Where hops were searched, it then settled, step by step, into any lower minimum that it reaches with its charge kept, either over less than 0.2 eV or, if that minimum is no hop away, by a way no higher than its lowest hop. The film wasn't annealed about it. At −1 it's the ion N³⁻ at the chosen O's site, or within 2.5 Å of it. At 0 that N has one hole, and at +1 it's bonded to a neighbouring O, wherever the two then lie. A lone N with two holes, or one that is bonded to several O, wasn't searched. A single hole counts as trapped if two atoms have at least 0.45 of its spin in r²SCAN, by Hirshfeld's moments. r²SCAN tends to spread a hole, and to distort the film too little about it. It may find none where a hybrid would, and the hybrids' single points may bind one too weakly. That, or a missed form, would make the correlation energy U too low. A formation energy has the Fermi level at the same method's conduction edge, counts N from ½N₂ and O from ½O₂ at rest, and has Kumagai and Oba's correction for a charge's images. A level (q/q′) is the Fermi level at which those charges' lowest forms tie. Unless they say otherwise, levels are counted from the same method's conduction edge in the perfect cell, with its atoms at rest, so a positive one is in the band. The valence edge is that cell's highest filled level, and a level under it means that the holes would rather be in the band. Two charges' forms may lie at different places, and what is calculated from both then includes the energy of that move. The edges are from a 2×2×2 mesh through Γ. Electrons that spread over more than a quarter of the atoms are the band's, and give no value. Atoms' charges and spins, lengths and harmonic wavenumbers are r²SCAN's, the last with all but the defect's own atoms held. A free energy adds the ideal gases, those atoms' modes and an O₂'s spin states, less the chosen O's three modes for each O of the film that those atoms include or replace, and no other change in the film's vibrations or edges. To see whether the glass itself had relaxed, each of r²SCAN's forms was undone and relaxed, which can miss a gain. A form one hop away wasn't, and may include one. It's the end of a hop that was recorded, and others may end lower. In, Ga and Zn count as bonded to O, F or N within 2.65, 2.35 and 2.5 Å, and to Cl within 0.35 more. Two anions are bonded within 2.1 Å, or 2.3 with Cl. A metal's count of O leaves out an added O₂. Its bond to O is broken or made if it passes that length by 0.15 Å on both sides. Coordinates are in Å from the middle of the defect's anions, or from the O that has most of a lone hole, as are a form's distances to the chosen site and to other forms. The film's change leaves out any atom that is added or taken out, with its bonds.", "film's_making": "The film is modelled by 8 cubic, periodic and stoichiometric cells of 168 atoms, with no surface and no hydrogen of their own. A learned potential cooled each from a melt, at 10 K/ps from 1,900 to 700 K, at no pressure. r²SCAN relaxed the cells to zero pressure, though a cube keeps a shear stress of about 1 GPa, and aged them: it put a vacancy (neutral, and +2) or a proton at each O, or a hydride beside each metal atom, relaxed, undid that and relaxed again, and kept any form that was over 0.04 eV lower with no O–O or metal–metal bond. A wider search can still find lower ones. A sputtered or ALD film isn't made so, and its structure may differ.", "known_errors": "At 30 sites of ten such defects in three compositions, r²SCAN's search was repeated with up to twice the starts and other random shakes. Of their 55 forms, 51 kept their energy within 0.05 eV. The other four differed by 0.3 to 0.5 eV (20 to 35% of r²SCAN's mean gap), two each way, so a search can miss a lower form. In cells four times as large, relaxed again in r²SCAN at the lower cutoff and with no new search, 55 formation energies moved by 0.13 eV, and 39 levels by 0.12 (root mean squares; both about 9% of that gap). Those of charged added O, of two holes and of two trapped electrons moved by up to 0.5. At the same structures, 16 r²SCAN levels differed in VASP by 0.04 eV, and 47 formation energies by 0.08 (root mean squares; 3 and 6% of that gap). From each method's conduction edge, 27 two-electron levels of added O, and of N, F or Cl in an O's place, lay on average 0.60 eV higher in r²SCAN than in the RPA with G₀W₀'s edge, and 0.42 higher in HSE06 (20 and 14% of G₀W₀'s gap). DD-PBE0's and HISS's differed from the RPA's by 2 and 4% of it (root mean squares).", "lab_check": "No energy or level of this defect in an amorphous film was compared with a measurement, so those and their trends with composition are unchecked. In crystals, the enthalpies of making Zn₃N₂, GaN and InN from their metals' oxides and N₂, with O₂ given off, were compared with measured ones, at 298 K and with r²SCAN's harmonic modes. HSE06's were 8% too low (0.39 eV for each N; a root mean square), which misses our bar of 0.2 eV, DD-PBE0's 8%, r²SCAN's 6% and HISS's 3%. HSE06's changes between metals were off by 22% of the measured changes, within our bar of 50%. In crystalline ZnO, the (0/−1) level's depth under the conduction edge was compared with a measured optical threshold. HSE06's was 45% too shallow (0.95 eV), which misses our bar of 0.3 eV, r²SCAN's 72%, DD-PBE0's 30% and HISS's 27%, though a threshold can overstate a level's depth. There HSE06 puts most of the neutral form's hole on N, as is observed. The level's change between oxides is unchecked. HSE06's gap of amorphous InGaZnO₄ is 21% under measured ones, and DD-PBE0's and HISS's are 8 to 9% over.", "cell": {"atoms": "In42 Ga14 Zn14 O98", "side_Å": 12.91, "film's_density_g/cm³": 6.27}, "site": "cell 7, site 113 (In2Ga), an O that was chosen at random, apart from its cell's others", "that_O_in_the_perfect_film": {"its_metals_(and_how_many_O_each_has)": "Ga at 1.83 Å (4 O), In at 2.07 Å (5 O), In at 2.20 Å (6 O)", "Bader_charge_e": -1.27, "electron's_potential_energy_over_the_mean_at_O_eV": 0.08, "atoms_within_3.5_Å_of_it_xyz": "O 0.00 0.00 0.00; Ga 0.99 -0.23 -1.52; In -1.06 1.73 -0.41; In 0.40 -0.73 2.04; O -0.39 1.31 2.34; O 0.47 1.57 -2.19; O 1.25 -2.57 -0.46; O 2.77 -0.08 -1.12; O -1.85 -2.16 -1.03; O 2.30 0.50 2.01; O -0.82 -2.47 1.75; O 0.49 -1.48 -2.85; O 0.19 3.34 0.27; In 1.35 2.41 1.93; O -2.92 1.70 0.40"}, "cell's_gap_eV": {"r²SCAN": 1.14, "HSE06": 2.19, "DD-PBE0": 2.97, "HISS": 3.07, "HSE06, relaxed": 2.24}, "calculated_static_permittivity_in_the_correction": 13.9, "charges": [{"charge": "+1", "starting_structures": "33", "it_is": "N bonded to an O", "bonds": ["O–N at 1.507 Å"], "its_anions": [{"atom": "O", "its_metals_(and_how_many_O_each_has)": "Ga at 1.92 Å (4 O), In at 2.52 Å (6 O)", "Bader_charge_e": -0.88}, {"atom": "N", "its_metals_(and_how_many_O_each_has)": "Ga at 1.93 Å (3 O), In at 2.19 Å (4 O), In at 2.38 Å (5 O)", "Bader_charge_e": -0.86}], "from_the_chosen_site_Å": 1.39, "film's_change": {"furthest_move": "O by 0.89 Å", "move_over_0.5_Å": "1 O", "bonds_broken": "1 Ga–O"}, "atoms_within_3.5_Å_xyz": "O -0.45 -0.55 -0.26; N 0.45 0.55 0.26; Ga 1.85 0.76 -1.05; Ga -0.46 -0.73 -2.17; In -0.29 2.60 0.10; O 2.17 -1.68 0.08; In 1.19 0.16 2.49; O -0.02 -1.61 2.31; O 1.42 -0.50 -2.39; In 0.45 -2.75 0.55; Zn -1.81 -0.96 2.45; O -1.25 0.70 -2.95; O 1.35 2.55 -1.66", "its_own_atoms'_wavenumbers_cm⁻¹": [777, 598, 538, 452, 319, 272], "highest_filled_Kohn–Sham_level,_where_it's_over_the_valence_edge_and_lies_at_the_defect,_from_the_conduction_edge_eV": {"HSE06, relaxed": -2.08}, "formation_energy_eV": {"r²SCAN": 5.0, "HSE06": 5.11, "DD-PBE0": 5.47, "HISS": 5.79, "HSE06, relaxed": 5.11}, "of_which_the_images'_correction_in_r²SCAN_eV": 0.11, "to_add_for_a_free_energy_eV": {"against": "1 bar of N₂ and 0.2 bar of O₂", "100 °C": -0.06}}, {"charge": "0", "starting_structures": "7, of which 1 shared their charge with a band, or had no bond to hold it", "its_anions": [{"atom": "N", "its_metals_(and_how_many_O_each_has)": "Ga at 1.91 Å (3 O), In at 2.10 Å (3 O), In at 2.22 Å (5 O)", "Bader_charge_e": -1.08, "spin": 0.8}], "atoms_with_at_least_0.1_of_the_hole's_spin": [{"atom": "N", "its_metals_(and_how_many_O_each_has)": "Ga at 1.91 Å (3 O), In at 2.10 Å (3 O), In at 2.22 Å (5 O)", "Bader_charge_e": -1.08, "spin": 0.8, "is_the_defect's_own_atom": true}], "from_the_chosen_site_Å": 0.11, "film's_change": {"furthest_move": "In by 0.67 Å", "move_over_0.5_Å": "1 In", "bonds_broken": "2 In–O", "bonds_made": "1 In–O"}, "atoms_within_3.5_Å_xyz": "N 0.00 0.00 0.00; Ga 0.96 -0.01 -1.65; In -1.13 1.75 0.21; In 0.44 -0.72 2.06; O -0.43 1.52 2.30; O -1.82 -2.01 -1.05; O 1.26 -2.59 -0.47; O 0.55 1.69 -2.36; O 2.73 0.01 -1.15; O 2.26 0.61 2.00; O -0.84 -2.44 1.73; O 0.49 -1.37 -2.90; O 0.17 3.44 0.28; In 1.39 2.56 1.94", "formation_energy_eV": {"r²SCAN": 4.48, "HSE06": 4.47, "DD-PBE0": 4.47, "HISS": 4.49, "HSE06, relaxed": 4.48}}, {"charge": "−1", "starting_structures": "25", "it_is": "a nitride ion", "its_anions": [{"atom": "N", "its_metals_(and_how_many_O_each_has)": "Ga at 1.85 Å (3 O), In at 2.04 Å (3 O), In at 2.12 Å (5 O)", "Bader_charge_e": -1.5}], "from_the_chosen_site_Å": 0.21, "film's_change": {"furthest_move": "In by 0.89 Å", "move_over_0.5_Å": "1 In, 1 O and 1 Zn", "bonds_broken": "2 In–O and 1 Zn–O", "bonds_made": "1 In–O, 1 Ga–O and 1 Zn–O"}, "atoms_within_3.5_Å_xyz": "N 0.00 0.00 0.00; Ga 0.96 0.00 -1.59; In -1.04 1.73 0.30; In 0.57 -0.72 1.91; O -0.37 1.64 2.36; O -1.91 -1.98 -1.09; Zn -2.38 -1.48 1.08; O 1.32 -2.65 -0.56; O 2.79 -0.03 -1.21; O 0.64 1.68 -2.46; O -0.80 -2.48 1.61; O 2.43 0.64 2.00; O 0.53 -1.36 -2.93; In 1.48 2.54 1.87; O 0.25 3.47 0.23", "its_own_atoms'_wavenumbers_cm⁻¹": [735, 619, 260], "highest_filled_Kohn–Sham_level,_where_it's_over_the_valence_edge_and_lies_at_the_defect,_from_the_conduction_edge_eV": {"r²SCAN": -0.19, "HSE06": -0.96, "DD-PBE0": -1.72, "HISS": -1.7, "HSE06, relaxed": -0.97}, "formation_energy_eV": {"r²SCAN": 4.56, "HSE06": 4.32, "DD-PBE0": 4.0, "HISS": 4.12, "HSE06, relaxed": 4.28}, "of_which_the_images'_correction_in_r²SCAN_eV": 0.11, "to_add_for_a_free_energy_eV": {"against": "1 bar of N₂ and 0.2 bar of O₂", "100 °C": -0.06}}], "between_the_charges'_forms_in_r²SCAN_Å": {"+1 and 0": 1.4, "+1 and −1": 1.4, "0 and −1": 0.2}, "levels_from_the_conduction_edge_eV": {"(+1/−1)": {"r²SCAN": -0.22, "HSE06": -0.39, "DD-PBE0": -0.74, "HISS": -0.84, "HSE06, relaxed": -0.42}, "(+1/0)": {"r²SCAN": -0.52, "HSE06": -0.63, "DD-PBE0": -1.0, "HISS": -1.3, "HSE06, relaxed": -0.63}, "(0/−1)": {"r²SCAN": 0.08, "HSE06": -0.16, "DD-PBE0": -0.48, "HISS": -0.37, "HSE06, relaxed": -0.2}}, "those_levels_over_the_valence_edge_eV": {"(+1/−1)": {"r²SCAN": 0.92, "HSE06": 1.79, "DD-PBE0": 2.23, "HISS": 2.24, "HSE06, relaxed": 1.82}, "(+1/0)": {"r²SCAN": 0.62, "HSE06": 1.56, "DD-PBE0": 1.97, "HISS": 1.77, "HSE06, relaxed": 1.61}, "(0/−1)": {"r²SCAN": 1.22, "HSE06": 2.03, "DD-PBE0": 2.49, "HISS": 2.7, "HSE06, relaxed": 2.03}}, "correlation_energy_U,_the_second_electron's_level_less_the_first's_eV": {"r²SCAN": 0.6, "HSE06": 0.48, "DD-PBE0": 0.52, "HISS": 0.93, "HSE06, relaxed": 0.43}, "stablest_of_these_charges_at_the_conduction_edge,_before_any_hop": {"r²SCAN": "0", "HSE06": "−1", "DD-PBE0": "−1", "HISS": "−1", "HSE06, relaxed": "−1"}, "those_methods_agree_on_it": false, "formation_energy_of_this_site's_bare_vacancy,_before_any_settling_elsewhere,_by_charge_eV": {"+2": {"r²SCAN": 2.92, "HSE06": 2.93, "DD-PBE0": 3.62, "HISS": 3.81, "HSE06, relaxed": 2.96}, "0": {"r²SCAN": 3.18, "HSE06": 2.79, "DD-PBE0": 2.79, "HISS": 2.85, "HSE06, relaxed": 2.79}}, "energy_of_filling_it_from_½N₂,_with_electrons_at_the_conduction_edge_eV": {"from charge 0 to −1": {"r²SCAN": 1.38, "HSE06": 1.53, "DD-PBE0": 1.2, "HISS": 1.27, "HSE06, relaxed": 1.49}, "from charge +2 to −1": {"r²SCAN": 1.64, "HSE06": 1.39, "DD-PBE0": 0.38, "HISS": 0.31, "HSE06, relaxed": 1.31}}, "notes": ["At charge −1, in r²SCAN, the highest filled level lies over the conduction edge or within 0.3 eV of it, so in a larger cell the band may take its electrons."], "note_on_the_runs": "A run of rough relaxations has up to four, with the time of all and the steps of the longest.", "run_times": ["rough r²SCAN relaxations of a search, in our DFT code, 26 runs (168 atoms): 103 to 1,341 s each on 4 vCPUs (AMD EPYC, Intel Xeon).", "relaxations with a learned potential, and not DFT, 2 runs (168 atoms): 6 to 8 s each on one shared H100.", "r²SCAN relaxation and single point, in our DFT code, 5 runs (168 atoms): 182 to 569 s each on 8 vCPUs (AMD EPYC, Intel Xeon).", "single points in HSE06, DD-PBE0, HISS, with the search for lower states, in our DFT code, 3 runs (168 atoms): 51 to 105 s each on one H100.", "HSE06 relaxation and single point, in our DFT code, 3 runs (168 atoms): 24 to 59 s each on one H100.", "r²SCAN force constants by finite differences, in our DFT code, 3 runs (168 atoms): 271 to 1,071 s each on 8 vCPUs (Intel Xeon).", "the molecule N₂ in each method, with its modes, in our DFT code (2 atoms): 130 s on 8 vCPUs (AMD EPYC).", "the molecule O₂ in each method, in our DFT code (2 atoms): 46 s on one H200.", "rough r²SCAN relaxations of a search, in our DFT code (168 atoms): 50 s on 8 vCPUs (AMD EPYC).", "r²SCAN relaxation and single point, in our DFT code (168 atoms): 13 s on one H200.", "single points in HSE06, DD-PBE0, HISS, with the search for lower states, in our DFT code (168 atoms): 40 s on one H200.", "HSE06 relaxation and single point, in our DFT code (168 atoms): 31 s on one H200.", "single points in r²SCAN, HSE06, DD-PBE0, HISS, with the search for lower states, in our DFT code (168 atoms): 127 s on one H200.", "single points in HSE06, with the search for lower states, in our DFT code (168 atoms): 43 s on one H200."]}